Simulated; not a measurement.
{"formula": "Mn6OF11", "space_group": "C2", "property": "orbital make-up of the electronic states", "method": {"name": "r²SCAN+U (U = 1.7 eV on Mn), with Löwdin's projections of the states", "program": "our DFT code", "known_error": "In our tests on eleven compounds of Cr to Ni, VASP's U, which acts on other orbitals than our DFT code's, gave the d states 1 to 9 points more of the valence edge, in one made the lowest empty state another band's, and moved the d states' centre up by up to 0.4 eV and the anion's p down by up to 0.6 in the five where those were compared, while another choice of orbitals often changes a share by 10 to 60% of itself."}, "notes": ["Our DFT code projects the states on free atoms' orbitals, made orthogonal by Löwdin's method, and our own script averages over energy, so counts and shares are approximate.", "A shell's centre is the mean energy of the middle 80% of its filled states, over all its element's atoms, and its marks are the means around their 10% and 90% points. Its count includes its share of the bonds, so a formally empty shell has one too.", "What a shell has below the lowest energy that is counted, as in the 2s bands of N, O and F, is left out, so its count can be short.", "Energies are from the valence-band top, and states are counted down to −12 eV. A shell may have gaps between its marks, so its centre is a mean and needn't be a level. Weight in a distant band can pull a mark far out, and the centre too.", "The U lowers the filled states of the shell that it acts on and raises the empty ones, so these figures depend on its size.", "The shares of the highest filled and the lowest empty state are means over any states that are degenerate with them. Those within 0.3 eV can differ, since a flatter band nearby can outweigh that state.", "The rest of the states lies in shells that aren't named, such as most elements' outer s, or in no orbital, as between the atoms. Most metals' empty p shells aren't projected on, so their neighbours' counts and shares take in part of that weight.", "The remaining notes are on the crystal's structure and ground state.", "In our tests on five chlorides and bromides, the gap in r²SCAN with a U was up to 1.5 eV too narrow. We have tested no fluoride, whose gap may be several eV too narrow.", "r²SCAN+U can choose the wrong magnetic order, or give one to a crystal that really has none."], "caution": "The crystal's structure or ground state is in some doubt; see the notes after the results.", "structure": {"cell": {"a": 9.533, "b": 6.738, "c": 7.644, "beta": 110.8}, "sites": [["Mn", "2a", 0, 0, 0], ["Mn", "2b", 0, 0.0251, 0.5], ["Mn", "4c", 0.1572, 0.536, 0.1573], ["Mn", "4c", 0.1682, 0.5298, 0.6674], ["O", "2a", 0, 0.7265, 0], ["F", "2a", 0, 0.3025, 0], ["F", "4c", 0.064, 0.5276, 0.3694], ["F", "4c", 0.0958, 0.0207, 0.2896], ["F", "4c", 0.1675, 0.2225, 0.6632], ["F", "4c", 0.1758, 0.8369, 0.6694], ["F", "4c", 0.226, 0.0179, 0.0326]], "relaxed_in": "r²SCAN+U (U = 1.7 eV on Mn)", "starting_structure": "a calculated one from the Alexandria database"}, "values": {"filled_shells": {"Mn 3d": {"electrons_per_atom": 5.1, "centre_eV": -2.83, "lower_mark_eV": -6.1, "upper_mark_eV": -1.0}, "O 2p": {"electrons_per_atom": 5.1, "centre_eV": -3.3, "lower_mark_eV": -5.6, "upper_mark_eV": -0.8}, "F 2p": {"electrons_per_atom": 5.7, "centre_eV": -5.37, "lower_mark_eV": -6.8, "upper_mark_eV": -3.5}}, "shares_within_0.3_eV_of_the_valence_band_top_percent": {"Mn 3d": 53, "O 2p": 30, "F 2p": 13, "the rest": 4}, "shares_within_0.3_eV_of_the_conduction_band_bottom_percent": {"Mn 3d": 53, "O 2p": 28, "F 2p": 11, "the rest": 8}, "shares_of_the_highest_filled_state_percent": {"Mn 3d": 52, "O 2p": 31, "F 2p": 14, "the rest": 3}, "shares_of_the_lowest_empty_state_percent": {"Mn 3d": 54, "O 2p": 26, "F 2p": 10, "the rest": 10}, "other_spins_edge_below_the_valence_band_top_eV": 0.7, "other_spins_edge_above_the_conduction_band_bottom_eV": 2.88, "top_and_bottom_have_opposite_spins": false}, "ground_state": {"method": "r²SCAN+U", "program": "our DFT code", "energy_above_hull_meV_per_atom": 27, "magnetic_order": "ferrimagnetic"}, "notes_on_the_results": {"notes": ["The remaining notes are on the crystal's structure and ground state.", "Another structure of this formula, one from the Materials Project in space group P-1, lies 16 meV per atom below the crystal.", "The electrons with a U may settle in several states, and this is the lowest that a search found in this cell."]}, "run_times": {"this_property": ["Our DFT code, r²SCAN+U single point with density of states (18 atoms, 144 k-points, 968-point k-mesh for the density of states, spin-polarised): 2.9 min on 16 vCPUs (AMD EPYC)."]}}